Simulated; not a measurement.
{"material": "amorphous Al₀.₈Si₀.₂O₁.₆ on InSb", "family": "amorphous insulators on silicon, germanium and other cubic channels", "design": {"channel": "InSb", "host": "Al", "guest": "Si", "share": 0.2, "nitrogen": 0}, "what": "one periodic stack of amorphous Al₀.₈Si₀.₂O₁.₆ and InSb(001), with two interfaces", "formula": "Al64In48O140Sb40Si16", "method": "A stack is periodic, with two abrupt interfaces on InSb(001), and has no native oxide, interlayer, hydrogen or fixed charge. Both of the channel's faces end in In. The insulator has just enough extra anions to take the electrons of the faces' cut bonds. The insulator was melted and quenched between the faces by the learned potential PET-MAD, with every mass set to 25 u, under restraints that keep the channel whole, its back bonds free of anions, the anions apart and the film unpolarised. Then r²SCAN relaxed it for up to about eight steps at one k-point, with the channel's inner planes held, and lined up the two sides by the potentials at their atoms. The insulator's edges are medians over 6 cells of the glass alone, which PET-MAD quenched and r²SCAN relaxed. They are from PBE0 with 1/ε∞ of exact exchange, in one snapshot of PET-MAD's zero-point and 300 K vibrations. The channel's edges are HSE06's at r²SCAN's lattice, with the valence edge raised as spin–orbit coupling raises r²SCAN's. The code is our DFT code, but for the channel's lattice and spin–orbit shift and the glass's ε∞, which are VASP's.", "check_against_measurements": {"summary": "This method failed its check, against internal photoemission from one group on 12 channels and photoemission from seven groups on silicon. Between channels, a change in the insulator's conduction edge over the channel's valence edge was 0.68 eV off (root mean square), where 0.5 was allowed and predicting no change gives 0.70. A change of insulator was 0.69 eV off for electrons, against 0.64, and 0.87 for holes, against 0.92. Without silica, both were about twice as far off as predicting no change. Against internal photoemission, the conduction edges of insulators other than silica lay 0.5 eV too low on silicon, on average, and 0.5 eV too high on germanium. Barriers for holes were 0.7 eV too high on average, and Al₂O₃'s and HfO₂'s on silicon 0.9 to 2.3 eV too high. Nine of the alloy channels weren't compared, SiGe among them. The channel's gap, which the barrier for electrons subtracts, is unchecked, as are the density, the permittivity and the bonds.", "properties": {}}, "caveats": ["The potential feels no long-range field, and it sets where the ions near the interface end up, and so the interface's dipole. Melting eight pairs again in r²SCAN moved their mean barriers by up to 0.7 eV, and the standard errors leave that out.", "A stack has a gap if r²SCAN gives it over 0.3 eV at its one k-point. The others are averaged in, and the mean is unsound if they are the majority.", "By our own rule, a cell is partly crystallised if its cations' strongest Bragg peak is over half a perfect crystal's. Glassy ones have 0.15 to 0.4 of it, and some lie between.", "The hybrid's gaps of these glasses can miss those of real films by about 2 eV either way. Silica's is 9.9 eV against a measured 8.9 (Afanas'ev and Stesmans, 2000)."], "caution": "Some of these results are doubtful; see the notes after them.", "against_photoemission": "This very pair wasn't compared. In the check's Al₂O₃ on InSb, the insulator's conduction edge over the channel's valence edge is 0.12 eV above one group's measured value, and the barrier for holes is 0.94 eV above what follows from that group's gap of the insulator. This design may miss by another amount.", "this_stack": {"electron_barrier_ev": 3.897, "hole_barrier_ev": 3.619, "r2scan_gap_at_one_k_point_ev": 0.928}, "mean_of_all_stacks": {"electron_barrier_ev": 3.478, "hole_barrier_ev": 4.039, "percent_with_a_gap": 100.0}, "partly_crystallised": false, "strongest_bragg_peak_of_the_cations": 0.133, "mean_atom_of_the_channel_faces": {"bonds_to_insulator_anions": 2.375, "bonds_to_insulator_cations": 0.688, "bonds_along_the_face": 0.125, "share_with_under_four_bonds": 0.062}, "largest_force_left_ev_angstrom": 0.384, "quench_ps": 13.8, "structure_from_learned_potential": {"lattice_angstrom": [[13.113, 0.0, 0.0], [0.0, 13.113, 0.0], [0.0, 0.0, 34.209]], "sites_fractional": [["In", 0.9615, 0.9435, 0.4873], ["In", 0.2987, 0.2532, 0.4833], ["In", 0.023, 0.5165, 0.4785], ["In", 0.2306, 0.7345, 0.4635], ["In", 0.5037, 0.0023, 0.4737], ["In", 0.8335, 0.2916, 0.4904], ["In", 0.5044, 0.4931, 0.4619], ["In", 0.823, 0.769, 0.4743], ["Sb", 0.1385, 0.3646, 0.4357], ["Sb", 0.3909, 0.1333, 0.4251], ["Sb", 0.1235, 0.8964, 0.43], ["Sb", 0.3779, 0.6282, 0.4224], ["Sb", 0.6591, 0.372, 0.4324], ["Sb", 0.8869, 0.1259, 0.4376], ["Sb", 0.645, 0.8735, 0.4354], ["Sb", 0.9058, 0.6262, 0.4209], ["In", 0.0047, 0.2517, 0.386], ["In", 0.2572, 0.0088, 0.3824], ["In", 0.0166, 0.7678, 0.38], ["In", 0.2442, 0.4927, 0.3832], ["In", 0.5189, 0.2669, 0.3835], ["In", 0.7559, 0.0114, 0.3862], ["In", 0.5119, 0.763, 0.3835], ["In", 0.7587, 0.5083, 0.383], ["Sb", 0.125, 0.125, 0.3354], ["Sb", 0.375, 0.375, 0.3354], ["Sb", 0.125, 0.625, 0.3354], ["Sb", 0.375, 0.875, 0.3354], ["Sb", 0.625, 0.125, 0.3354], ["Sb", 0.875, 0.375, 0.3354], ["Sb", 0.625, 0.625, 0.3354], ["Sb", 0.875, 0.875, 0.3354], ["In", 0.0, 0.0, 0.2875], ["In", 0.25, 0.25, 0.2875], ["In", 0.0, 0.5, 0.2875], ["In", 0.25, 0.75, 0.2875], ["In", 0.5, 0.0, 0.2875], ["In", 0.75, 0.25, 0.2875], ["In", 0.5, 0.5, 0.2875], ["In", 0.75, 0.75, 0.2875], ["Sb", 0.125, 0.375, 0.2396], ["Sb", 0.375, 0.125, 0.2396], ["Sb", 0.125, 0.875, 0.2396], ["Sb", 0.375, 0.625, 0.2396], ["Sb", 0.625, 0.375, 0.2396], ["Sb", 0.875, 0.125, 0.2396], ["Sb", 0.625, 0.875, 0.2396], ["Sb", 0.875, 0.625, 0.2396], ["In", 0.0, 0.25, 0.1917], ["In", 0.25, 0.0, 0.1917], ["In", 0.0, 0.75, 0.1917], ["In", 0.25, 0.5, 0.1917], ["In", 0.5, 0.25, 0.1917], ["In", 0.75, 0.0, 0.1917], ["In", 0.5, 0.75, 0.1917], ["In", 0.75, 0.5, 0.1917], ["Sb", 0.125, 0.125, 0.1437], ["Sb", 0.375, 0.375, 0.1437], ["Sb", 0.125, 0.625, 0.1437], ["Sb", 0.375, 0.875, 0.1437], ["Sb", 0.625, 0.125, 0.1437], ["Sb", 0.875, 0.375, 0.1437], ["Sb", 0.625, 0.625, 0.1437], ["Sb", 0.875, 0.875, 0.1437], ["In", 0.0055, 0.9975, 0.0944], ["In", 0.2506, 0.2487, 0.0929], ["In", 0.993, 0.5062, 0.094], ["In", 0.2504, 0.7503, 0.0962], ["In", 0.4951, 0.0045, 0.0947], ["In", 0.7639, 0.237, 0.0993], ["In", 0.5027, 0.4982, 0.0997], ["In", 0.7555, 0.7449, 0.0952], ["Sb", 0.1032, 0.3674, 0.0443], ["Sb", 0.3841, 0.1376, 0.0417], ["Sb", 0.1279, 0.8706, 0.0458], ["Sb", 0.3701, 0.6098, 0.0525], ["Sb", 0.6264, 0.3607, 0.0608], ["Sb", 0.8845, 0.1289, 0.046], ["Sb", 0.6104, 0.8576, 0.0536], ["Sb", 0.8709, 0.6227, 0.0416], ["In", 0.9581, 0.2766, 0.9891], ["In", 0.2538, 0.002, 0.0008], ["In", 0.9961, 0.7609, 0.9938], ["In", 0.2133, 0.5177, 0.0064], ["In", 0.5468, 0.2508, 0.9966], ["In", 0.7292, 0.0057, 0.016], ["In", 0.4644, 0.7373, 0.9989], ["In", 0.7419, 0.4605, 0.0047], ["O", 0.5277, 0.8553, 0.9012], ["O", 0.7063, 0.1442, 0.8973], ["O", 0.2649, 0.7134, 0.8303], ["Al", 0.212, 0.4764, 0.7094], ["O", 0.8671, 0.4485, 0.4926], ["Al", 0.3746, 0.2111, 0.6311], ["O", 0.1562, 0.0393, 0.9534], ["O", 0.6239, 0.6038, 0.886], ["O", 0.5187, 0.995, 0.6154], ["Al", 0.3842, 0.9939, 0.6153], ["Al", 0.9438, 0.3986, 0.6369], ["Si", 0.9983, 0.4636, 0.8692], ["Al", 0.5736, 0.3703, 0.924], ["O", 0.4272, 0.4579, 0.5808], ["Al", 0.8261, 0.8, 0.7707], ["O", 0.5543, 0.3552, 0.7102], ["O", 0.5739, 0.958, 0.7622], ["O", 0.1078, 0.0882, 0.888], ["Al", 0.3501, 0.8259, 0.5378], ["O", 0.9995, 0.0156, 0.541], ["O", 0.4895, 0.5252, 0.5208], ["Si", 0.8053, 0.8273, 0.613], ["O", 0.9325, 0.5799, 0.5405], ["Al", 0.6697, 0.9878, 0.7956], ["Al", 0.8001, 0.4321, 0.9225], ["O", 0.3194, 0.6219, 0.772], ["O", 0.898, 0.6785, 0.8712], ["O", 0.751, 0.7815, 0.7306], ["Al", 0.9208, 0.9866, 0.7849], ["Al", 0.7381, 0.6001, 0.7803], ["O", 0.7501, 0.2996, 0.8257], ["Al", 0.4564, 0.5999, 0.5646], ["Al", 0.4426, 0.4136, 0.689], ["Al", 0.56, 0.0009, 0.7119], ["Al", 0.6406, 0.1167, 0.856], ["O", 0.229, 0.9069, 0.8845], ["O", 0.8794, 0.4653, 0.8846], ["Al", 0.0408, 0.5443, 0.5707], ["Al", 0.3491, 0.4923, 0.9076], ["Al", 0.2115, 0.7102, 0.778], ["O", 0.6315, 0.3888, 0.6099], ["O", 0.6587, 0.6979, 0.7943], ["Si", 0.1634, 0.3492, 0.6309], ["Al", 0.2306, 0.9032, 0.7516], ["O", 0.5826, 0.6797, 0.9565], ["Al", 0.8738, 0.5965, 0.8328], ["O", 0.006, 0.8184, 0.5348], ["Al", 0.3505, 0.6082, 0.8239], ["Al", 0.5149, 0.5463, 0.8662], ["O", 0.6201, 0.3868, 0.9714], ["O", 0.7223, 0.4424, 0.6778], ["O", 0.739, 0.0408, 0.6375], ["Al", 0.7273, 0.1294, 0.6764], ["Al", 0.5103, 0.6511, 0.6582], ["Al", 0.1662, 0.3696, 0.5508], ["Al", 0.4519, 0.2064, 0.8135], ["Al", 0.8011, 0.1772, 0.5658], ["O", 0.4199, 0.3641, 0.4807], ["O", 0.1108, 0.6647, 0.5769], ["O", 0.6496, 0.1319, 0.9868], ["O", 0.899, 0.9165, 0.6072], ["O", 0.4334, 0.9514, 0.7119], ["O", 0.4138, 0.0972, 0.7901], ["Al", 0.1235, 0.7455, 0.6209], ["O", 0.3717, 0.4621, 0.8148], ["Si", 0.2673, 0.7042, 0.6887], ["Al", 0.5554, 0.1833, 0.5592], ["O", 0.771, 0.6387, 0.4998], ["O", 0.1846, 0.7042, 0.91], ["O", 0.0267, 0.0327, 0.6593], ["O", 0.7468, 0.9856, 0.9516], ["Al", 0.8382, 0.5056, 0.7058], ["Al", 0.0765, 0.31, 0.8198], ["O", 0.9896, 0.054, 0.7487], ["O", 0.203, 0.6043, 0.6982], ["Si", 0.2921, 0.3762, 0.8365], ["O", 0.0627, 0.5449, 0.8938], ["Al", 0.4109, 0.5912, 0.7355], ["O", 0.6396, 0.9174, 0.6899], ["Al", 0.8624, 0.7611, 0.9082], ["O", 0.8927, 0.8849, 0.9818], ["O", 0.1586, 0.6592, 0.9845], ["O", 0.9492, 0.0469, 0.9391], ["O", 0.6116, 0.72, 0.6778], ["O", 0.2242, 0.7967, 0.5215], ["Si", 0.823, 0.5436, 0.5223], ["O", 0.4895, 0.0966, 0.5282], ["O", 0.8994, 0.1306, 0.5985], ["O", 0.5049, 0.256, 0.9337], ["Al", 0.325, 0.0258, 0.6926], ["O", 0.8266, 0.3623, 0.617], ["Al", 0.2508, 0.0153, 0.9123], ["Al", 0.5186, 0.9076, 0.8543], ["Al", 0.004, 0.9084, 0.5723], ["O", 0.338, 0.9586, 0.9511], ["O", 0.4826, 0.4594, 0.9086], ["O", 0.2923, 0.3466, 0.5354], ["O", 0.5712, 0.4446, 0.8342], ["Si", 0.5408, 0.7174, 0.7958], ["Al", 0.4626, 0.9409, 0.9377], ["O", 0.3531, 0.2725, 0.8323], ["O", 0.787, 0.8231, 0.6593], ["Al", 0.0339, 0.5366, 0.7723], ["O", 0.7299, 0.7437, 0.9232], ["Al", 0.0111, 0.1441, 0.5624], ["O", 0.9072, 0.1956, 0.5321], ["O", 0.3879, 0.9293, 0.5039], ["O", 0.0967, 0.6484, 0.7779], ["O", 0.855, 0.605, 0.6727], ["O", 0.52, 0.1759, 0.8574], ["O", 0.5215, 0.5253, 0.6796], ["O", 0.9866, 0.3233, 0.7809], ["Al", 0.996, 0.3705, 0.7307], ["O", 0.0131, 0.2294, 0.72], ["O", 0.3424, 0.74, 0.9595], ["Si", 0.7236, 0.3597, 0.6425], ["Al", 0.045, 0.8419, 0.8127], ["Al", 0.3666, 0.0375, 0.5395], ["O", 0.5376, 0.8736, 0.9726], ["O", 0.8667, 0.8907, 0.9025], ["Al", 0.6109, 0.8075, 0.9374], ["O", 0.4893, 0.2275, 0.6012], ["Al", 0.1396, 0.9939, 0.6311], ["O", 0.1138, 0.2427, 0.5527], ["O", 0.8539, 0.7136, 0.604], ["O", 0.5474, 0.3244, 0.5444], ["Al", 0.4625, 0.8755, 0.7579], ["O", 0.9841, 0.519, 0.8245], ["Al", 0.9902, 0.1863, 0.7704], ["Al", 0.6484, 0.9941, 0.6032], ["O", 0.1227, 0.0845, 0.5931], ["O", 0.9727, 0.7235, 0.9354], ["Si", 0.8698, 0.9523, 0.9429], ["O", 0.2521, 0.7808, 0.7277], ["O", 0.9242, 0.4046, 0.6873], ["O", 0.1042, 0.8774, 0.6057], ["O", 0.3913, 0.6697, 0.69], ["O", 0.4091, 0.9776, 0.8513], ["Si", 0.6933, 0.8064, 0.69], ["O", 0.3822, 0.5896, 0.8751], ["O", 0.2786, 0.4065, 0.8818], ["O", 0.7401, 0.2826, 0.5427], ["O", 0.3473, 0.9129, 0.781], ["Si", 0.9198, 0.6424, 0.6364], ["O", 0.0483, 0.2155, 0.9476], ["Al", 0.6194, 0.4805, 0.712], ["O", 0.9492, 0.849, 0.7766], ["Si", 0.7642, 0.2159, 0.7922], ["O", 0.6147, 0.125, 0.7105], ["Si", 0.0606, 0.1013, 0.9317], ["O", 0.5299, 0.0528, 0.9249], ["Al", 0.493, 0.4246, 0.7924], ["O", 0.108, 0.6536, 0.4898], ["O", 0.8678, 0.1474, 0.7908], ["O", 0.3413, 0.109, 0.5915], ["O", 0.404, 0.7085, 0.5429], ["O", 0.7621, 0.5222, 0.8225], ["Al", 0.7026, 0.413, 0.8438], ["O", 0.7892, 0.9351, 0.7871], ["O", 0.0734, 0.7708, 0.8558], ["O", 0.1985, 0.3878, 0.6726], ["O", 0.3484, 0.926, 0.5729], ["O", 0.0347, 0.3493, 0.8652], ["Al", 0.0437, 0.6764, 0.8938], ["O", 0.4165, 0.3417, 0.6487], ["O", 0.674, 0.1115, 0.5704], ["O", 0.2707, 0.1264, 0.5245], ["O", 0.1078, 0.4495, 0.7407], ["O", 0.8478, 0.3775, 0.9662], ["O", 0.9216, 0.5, 0.7478], ["O", 0.1592, 0.8411, 0.787], ["O", 0.4842, 0.738, 0.7537], ["O", 0.5183, 0.2885, 0.7797], ["O", 0.859, 0.1026, 0.6845], ["Si", 0.3464, 0.0119, 0.8127], ["O", 0.23, 0.0381, 0.8192], ["O", 0.9668, 0.5293, 0.6158], ["Al", 0.4522, 0.1577, 0.9036], ["Al", 0.4951, 0.3642, 0.6066], ["O", 0.8487, 0.6753, 0.791], ["O", 0.0444, 0.3146, 0.6302], ["O", 0.7233, 0.536, 0.737], ["O", 0.085, 0.4622, 0.5317], ["O", 0.726, 0.2595, 0.7507], ["O", 0.6795, 0.1247, 0.8049], ["O", 0.7103, 0.8769, 0.5896], ["Al", 0.108, 0.7327, 0.5316], ["O", 0.2361, 0.7522, 0.6475], ["Si", 0.2452, 0.6705, 0.9498], ["O", 0.7007, 0.2484, 0.6585], ["Al", 0.66, 0.0877, 0.9384], ["O", 0.69, 0.3895, 0.8959], ["Al", 0.1103, 0.0661, 0.8374], ["O", 0.4875, 0.6291, 0.8214], ["Al", 0.987, 0.106, 0.7008], ["Al", 0.4258, 0.4025, 0.5316], ["Al", 0.6673, 0.3861, 0.5579], ["O", 0.2429, 0.2558, 0.6162], ["O", 0.3284, 0.1214, 0.9045], ["Al", 0.2199, 0.1652, 0.573], ["O", 0.0753, 0.1764, 0.8116], ["O", 0.2713, 0.9773, 0.6471], ["O", 0.516, 0.8272, 0.8147], ["O", 0.2237, 0.0096, 0.7237], ["Al", 0.5984, 0.2495, 0.7361], ["O", 0.0191, 0.7068, 0.6473], ["O", 0.3857, 0.1281, 0.6706], ["Al", 0.2077, 0.7872, 0.8681], ["O", 0.188, 0.3774, 0.8124], ["O", 0.5203, 0.5157, 0.755], ["O", 0.285, 0.5469, 0.9484], ["Al", 0.8835, 0.0388, 0.6365], ["O", 0.4985, 0.6405, 0.6095], ["O", 0.0151, 0.9752, 0.8239], ["O", 0.3487, 0.4681, 0.7189], ["O", 0.6274, 0.9817, 0.8452], ["O", 0.747, 0.5466, 0.9456], ["Si", 0.6694, 0.6288, 0.9276], ["O", 0.7341, 0.4944, 0.5486], ["O", 0.1658, 0.4358, 0.5961]]}, "structure_after_r2scan": {"lattice_angstrom": [[13.113, 0.0, 0.0], [0.0, 13.113, 0.0], [0.0, 0.0, 34.209]], "sites_fractional": [["In", 0.9708, 0.9852, 0.4799], ["In", 0.2962, 0.2406, 0.4834], ["In", 0.0458, 0.4955, 0.4757], ["In", 0.2271, 0.7328, 0.4662], ["In", 0.4992, 0.9836, 0.4745], ["In", 0.8283, 0.2771, 0.4898], ["In", 0.4946, 0.4901, 0.4624], ["In", 0.8711, 0.7819, 0.4918], ["Sb", 0.149, 0.35, 0.4323], ["Sb", 0.3925, 0.1217, 0.4265], ["Sb", 0.1223, 0.8918, 0.43], ["Sb", 0.3747, 0.6307, 0.4236], ["Sb", 0.6495, 0.3647, 0.4355], ["Sb", 0.8702, 0.1285, 0.4315], ["Sb", 0.6469, 0.8546, 0.4402], ["Sb", 0.8968, 0.5958, 0.4275], ["In", 0.0033, 0.2498, 0.3843], ["In", 0.2556, 0.0069, 0.3819], ["In", 0.0016, 0.7595, 0.3844], ["In", 0.2471, 0.4934, 0.3826], ["In", 0.5129, 0.2605, 0.3839], ["In", 0.7392, 0.9926, 0.3855], ["In", 0.512, 0.7646, 0.3841], ["In", 0.7434, 0.495, 0.3827], ["Sb", 0.125, 0.125, 0.3354], ["Sb", 0.375, 0.375, 0.3354], ["Sb", 0.125, 0.625, 0.3354], ["Sb", 0.375, 0.875, 0.3354], ["Sb", 0.625, 0.125, 0.3354], ["Sb", 0.875, 0.375, 0.3354], ["Sb", 0.625, 0.625, 0.3354], ["Sb", 0.875, 0.875, 0.3354], ["In", 0.0, 0.0, 0.2875], ["In", 0.25, 0.25, 0.2875], ["In", 0.0, 0.5, 0.2875], ["In", 0.25, 0.75, 0.2875], ["In", 0.5, 0.0, 0.2875], ["In", 0.75, 0.25, 0.2875], ["In", 0.5, 0.5, 0.2875], ["In", 0.75, 0.75, 0.2875], ["Sb", 0.125, 0.375, 0.2396], ["Sb", 0.375, 0.125, 0.2396], ["Sb", 0.125, 0.875, 0.2396], ["Sb", 0.375, 0.625, 0.2396], ["Sb", 0.625, 0.375, 0.2396], ["Sb", 0.875, 0.125, 0.2396], ["Sb", 0.625, 0.875, 0.2396], ["Sb", 0.875, 0.625, 0.2396], ["In", 0.0, 0.25, 0.1917], ["In", 0.25, 0.0, 0.1917], ["In", 0.0, 0.75, 0.1917], ["In", 0.25, 0.5, 0.1917], ["In", 0.5, 0.25, 0.1917], ["In", 0.75, 0.0, 0.1917], ["In", 0.5, 0.75, 0.1917], ["In", 0.75, 0.5, 0.1917], ["Sb", 0.125, 0.125, 0.1437], ["Sb", 0.375, 0.375, 0.1437], ["Sb", 0.125, 0.625, 0.1437], ["Sb", 0.375, 0.875, 0.1437], ["Sb", 0.625, 0.125, 0.1437], ["Sb", 0.875, 0.375, 0.1437], ["Sb", 0.625, 0.625, 0.1437], ["Sb", 0.875, 0.875, 0.1437], ["In", 0.007, 0.9954, 0.0942], ["In", 0.25, 0.2485, 0.0927], ["In", 0.9937, 0.5045, 0.0936], ["In", 0.2479, 0.752, 0.0963], ["In", 0.4964, 0.003, 0.0947], ["In", 0.7656, 0.2356, 0.0997], ["In", 0.504, 0.4968, 0.0999], ["In", 0.7552, 0.7451, 0.0947], ["Sb", 0.0997, 0.3619, 0.0434], ["Sb", 0.381, 0.1337, 0.0411], ["Sb", 0.123, 0.8656, 0.0442], ["Sb", 0.3671, 0.6075, 0.0535], ["Sb", 0.6217, 0.3537, 0.0613], ["Sb", 0.8816, 0.1247, 0.0454], ["Sb", 0.6069, 0.8542, 0.052], ["Sb", 0.8649, 0.6158, 0.041], ["In", 0.953, 0.2707, 0.9882], ["In", 0.2492, 0.9976, 0.0004], ["In", 0.9897, 0.7508, 0.9936], ["In", 0.2112, 0.5148, 0.0081], ["In", 0.5407, 0.2444, 0.9963], ["In", 0.7249, 0.0031, 0.0156], ["In", 0.455, 0.7296, 0.9972], ["In", 0.7342, 0.4509, 0.0036], ["O", 0.518, 0.8465, 0.9003], ["O", 0.7005, 0.1336, 0.8957], ["O", 0.2542, 0.7052, 0.8304], ["Al", 0.2004, 0.4664, 0.7097], ["O", 0.8875, 0.4253, 0.4915], ["Al", 0.366, 0.2027, 0.629], ["O", 0.1507, 0.0347, 0.9532], ["O", 0.6138, 0.5948, 0.8851], ["O", 0.5108, 0.9882, 0.6147], ["Al", 0.3761, 0.9897, 0.6157], ["Al", 0.9346, 0.3897, 0.638], ["Si", 0.9891, 0.4554, 0.8682], ["Al", 0.5646, 0.3624, 0.9233], ["O", 0.4188, 0.4475, 0.5805], ["Al", 0.8166, 0.7895, 0.7702], ["O", 0.5436, 0.3441, 0.7096], ["O", 0.5633, 0.9507, 0.7609], ["O", 0.1009, 0.0797, 0.8875], ["Al", 0.3403, 0.8161, 0.5396], ["O", 0.9968, 0.0012, 0.5401], ["O", 0.4899, 0.5152, 0.5222], ["Si", 0.7952, 0.8163, 0.6127], ["O", 0.9325, 0.557, 0.5451], ["Al", 0.6592, 0.9776, 0.7947], ["Al", 0.7912, 0.4238, 0.9214], ["O", 0.3082, 0.613, 0.7721], ["O", 0.8881, 0.6703, 0.8708], ["O", 0.742, 0.7711, 0.73], ["Al", 0.9099, 0.9761, 0.7846], ["Al", 0.7282, 0.5888, 0.7796], ["O", 0.7387, 0.29, 0.8247], ["Al", 0.4483, 0.5897, 0.5646], ["Al", 0.4307, 0.4028, 0.6894], ["Al", 0.5503, 0.9915, 0.7105], ["Al", 0.6324, 0.1057, 0.8552], ["O", 0.2195, 0.8984, 0.8849], ["O", 0.8702, 0.4589, 0.8836], ["Al", 0.046, 0.5244, 0.5741], ["Al", 0.3389, 0.4836, 0.9071], ["Al", 0.2009, 0.7011, 0.7783], ["O", 0.6245, 0.3859, 0.6061], ["O", 0.6471, 0.6854, 0.7928], ["Si", 0.1513, 0.337, 0.6317], ["Al", 0.2207, 0.8934, 0.751], ["O", 0.5726, 0.6697, 0.9553], ["Al", 0.8623, 0.5863, 0.8331], ["O", 0.9899, 0.7906, 0.5388], ["Al", 0.3391, 0.5998, 0.824], ["Al", 0.5045, 0.5372, 0.8655], ["O", 0.6099, 0.3808, 0.9707], ["O", 0.7098, 0.4329, 0.6763], ["O", 0.7295, 0.0312, 0.6362], ["Al", 0.7163, 0.1235, 0.674], ["Al", 0.5001, 0.6399, 0.6581], ["Al", 0.1641, 0.3554, 0.551], ["Al", 0.4428, 0.1963, 0.8134], ["Al", 0.7925, 0.1648, 0.5647], ["O", 0.4056, 0.3644, 0.4805], ["O", 0.1095, 0.6488, 0.5789], ["O", 0.6448, 0.1275, 0.9856], ["O", 0.8888, 0.9056, 0.6062], ["O", 0.4231, 0.942, 0.7109], ["O", 0.4011, 0.0891, 0.7896], ["Al", 0.1144, 0.7357, 0.6213], ["O", 0.3607, 0.4535, 0.8142], ["Si", 0.2572, 0.6936, 0.6887], ["Al", 0.5464, 0.1746, 0.5573], ["O", 0.8248, 0.6201, 0.4857], ["O", 0.1744, 0.6952, 0.9097], ["O", 0.0146, 0.0218, 0.6588], ["O", 0.7434, 0.9813, 0.9519], ["Al", 0.8261, 0.4947, 0.7055], ["Al", 0.0661, 0.2996, 0.8193], ["O", 0.9768, 0.0435, 0.748], ["O", 0.1921, 0.5935, 0.6973], ["Si", 0.2826, 0.3669, 0.8362], ["O", 0.0542, 0.5367, 0.8925], ["Al", 0.3995, 0.5819, 0.7358], ["O", 0.6277, 0.9052, 0.689], ["Al", 0.8536, 0.7529, 0.908], ["O", 0.8884, 0.8766, 0.9814], ["O", 0.1514, 0.6526, 0.9845], ["O", 0.9443, 0.0388, 0.939], ["O", 0.6023, 0.707, 0.6778], ["O", 0.2116, 0.789, 0.5246], ["Si", 0.8398, 0.5203, 0.518], ["O", 0.4789, 0.0866, 0.5273], ["O", 0.8907, 0.1196, 0.5977], ["O", 0.4986, 0.2471, 0.9328], ["Al", 0.3142, 0.0143, 0.6914], ["O", 0.819, 0.3611, 0.6156], ["Al", 0.2433, 0.0076, 0.912], ["Al", 0.5092, 0.8973, 0.8532], ["Al", 0.9933, 0.8935, 0.5714], ["O", 0.3315, 0.9516, 0.9508], ["O", 0.4724, 0.4495, 0.9075], ["O", 0.2904, 0.327, 0.5376], ["O", 0.5604, 0.4355, 0.8334], ["Si", 0.5299, 0.7071, 0.7947], ["Al", 0.4556, 0.9333, 0.9369], ["O", 0.3477, 0.2653, 0.8333], ["O", 0.7766, 0.8132, 0.6589], ["Al", 0.0217, 0.5286, 0.7716], ["O", 0.7203, 0.735, 0.9224], ["Al", 0.0028, 0.1314, 0.5629], ["O", 0.8983, 0.1738, 0.53], ["O", 0.3775, 0.9157, 0.5038], ["O", 0.0866, 0.6388, 0.7774], ["O", 0.8451, 0.5937, 0.6722], ["O", 0.5121, 0.1647, 0.8567], ["O", 0.5101, 0.5126, 0.6781], ["O", 0.9747, 0.3128, 0.781], ["Al", 0.9833, 0.3602, 0.7311], ["O", 0.0029, 0.2191, 0.7199], ["O", 0.3338, 0.7323, 0.958], ["Si", 0.7142, 0.354, 0.6397], ["Al", 0.0352, 0.8329, 0.8124], ["Al", 0.357, 0.0262, 0.5388], ["O", 0.5294, 0.8639, 0.9715], ["O", 0.8589, 0.8825, 0.9025], ["Al", 0.6003, 0.7967, 0.9362], ["O", 0.4803, 0.2231, 0.5989], ["Al", 0.1282, 0.9832, 0.6307], ["O", 0.1037, 0.2322, 0.5521], ["O", 0.8423, 0.7016, 0.6038], ["O", 0.5444, 0.3131, 0.5401], ["Al", 0.453, 0.8664, 0.7571], ["O", 0.9733, 0.5102, 0.8236], ["Al", 0.9792, 0.1758, 0.7701], ["Al", 0.6392, 0.9845, 0.6021], ["O", 0.1131, 0.0749, 0.593], ["O", 0.9637, 0.7138, 0.935], ["Si", 0.8646, 0.9446, 0.9429], ["O", 0.2418, 0.7704, 0.7274], ["O", 0.91, 0.3912, 0.688], ["O", 0.0941, 0.8667, 0.6049], ["O", 0.3809, 0.6581, 0.6897], ["O", 0.3995, 0.9664, 0.85], ["Si", 0.6829, 0.7951, 0.6897], ["O", 0.3723, 0.5813, 0.8749], ["O", 0.2662, 0.4, 0.8809], ["O", 0.7407, 0.2773, 0.5434], ["O", 0.3374, 0.9034, 0.78], ["Si", 0.911, 0.6314, 0.6362], ["O", 0.0413, 0.2095, 0.9463], ["Al", 0.608, 0.4698, 0.7109], ["O", 0.9392, 0.8386, 0.7765], ["Si", 0.7533, 0.2059, 0.7915], ["O", 0.6046, 0.1168, 0.7084], ["Si", 0.0545, 0.0945, 0.9313], ["O", 0.5243, 0.0445, 0.9245], ["Al", 0.4816, 0.4147, 0.792], ["O", 0.1009, 0.6465, 0.4892], ["O", 0.8569, 0.1376, 0.7905], ["O", 0.3324, 0.1021, 0.5903], ["O", 0.3914, 0.6961, 0.5428], ["O", 0.7517, 0.5114, 0.8219], ["Al", 0.6914, 0.4032, 0.8431], ["O", 0.7788, 0.9244, 0.7864], ["O", 0.0639, 0.7629, 0.8556], ["O", 0.1887, 0.3777, 0.6726], ["O", 0.3422, 0.9179, 0.5735], ["O", 0.0246, 0.3408, 0.8644], ["Al", 0.0339, 0.6678, 0.8933], ["O", 0.4069, 0.3309, 0.6486], ["O", 0.6653, 0.1021, 0.5683], ["O", 0.2582, 0.112, 0.5236], ["O", 0.0951, 0.4401, 0.7403], ["O", 0.8397, 0.369, 0.965], ["O", 0.9095, 0.4912, 0.7475], ["O", 0.1486, 0.832, 0.7863], ["O", 0.4724, 0.7282, 0.7529], ["O", 0.508, 0.2786, 0.7792], ["O", 0.8477, 0.0962, 0.6832], ["Si", 0.3358, 0.0019, 0.8119], ["O", 0.219, 0.0269, 0.8183], ["O", 0.9646, 0.5186, 0.6184], ["Al", 0.4458, 0.1489, 0.9033], ["Al", 0.4876, 0.3579, 0.6075], ["O", 0.8372, 0.6654, 0.7911], ["O", 0.0329, 0.3022, 0.6314], ["O", 0.7119, 0.5235, 0.7365], ["O", 0.0952, 0.4557, 0.5311], ["O", 0.7155, 0.2493, 0.7497], ["O", 0.6689, 0.1145, 0.8038], ["O", 0.701, 0.8659, 0.5886], ["Al", 0.1011, 0.7152, 0.5338], ["O", 0.2265, 0.7429, 0.6477], ["Si", 0.2366, 0.6623, 0.9491], ["O", 0.6906, 0.2405, 0.6537], ["Al", 0.6549, 0.0805, 0.9376], ["O", 0.6807, 0.3813, 0.8951], ["Al", 0.1003, 0.0564, 0.8371], ["O", 0.4762, 0.6202, 0.8208], ["Al", 0.9751, 0.0964, 0.7003], ["Al", 0.422, 0.3912, 0.5316], ["Al", 0.6613, 0.3814, 0.5533], ["O", 0.232, 0.2471, 0.6156], ["O", 0.3223, 0.112, 0.9036], ["Al", 0.2105, 0.1538, 0.572], ["O", 0.0648, 0.1661, 0.8111], ["O", 0.2592, 0.9677, 0.646], ["O", 0.5078, 0.8182, 0.8131], ["O", 0.2135, 0.9994, 0.7228], ["Al", 0.5876, 0.2392, 0.7359], ["O", 0.0073, 0.7008, 0.6468], ["O", 0.3772, 0.1126, 0.6667], ["Al", 0.1979, 0.779, 0.8684], ["O", 0.1796, 0.3626, 0.8115], ["O", 0.5085, 0.5051, 0.754], ["O", 0.2768, 0.5391, 0.9482], ["Al", 0.8734, 0.0286, 0.636], ["O", 0.4909, 0.6307, 0.6092], ["O", 0.0045, 0.966, 0.8236], ["O", 0.3368, 0.4581, 0.719], ["O", 0.6181, 0.9712, 0.8442], ["O", 0.7386, 0.5382, 0.9447], ["Si", 0.6603, 0.6196, 0.9266], ["O", 0.7309, 0.4859, 0.5359], ["O", 0.15, 0.4244, 0.5965]]}, "definitions": "The barrier for holes is the channel's valence edge less the insulator's, and that for electrons is the insulator's conduction edge less the channel's. By our own rule, the glass's valence edge passes over one filled level for every 20 anions, which in oxides usually puts it 0.2 to 0.7 eV under the highest, and with nitrogen can put it further. Its conduction edge passes over up to as many empty levels that are spread over fewer than ten atoms.", "notes_on_the_results": {"caveats": ["The channel has next to no gap in this calculation, and any that the real one has would lower the barrier for electrons."]}, "run_times": ["r²SCAN and HSE06 on the channel's crystal in our DFT code (8 atoms): 59 s on 16 vCPUs (AMD EPYC).", "melt, quench and vibrations of the glass with PET-MAD, 6 runs (117 atoms): 1,820 to 1,961 s each on 4 vCPUs (AMD EPYC).", "r²SCAN relaxation of the glass in our DFT code, 6 runs (117 atoms): 81 to 266 s each on 16 vCPUs (AMD EPYC).", "levels of the glass in our DFT code, once with HSE06 and twice with dielectric-dependent PBE0, 6 runs (117 atoms): 115 to 319 s each on 16 vCPUs (AMD EPYC).", "melt and quench of the insulator on the channel with PET-MAD, 10 runs (308 atoms): 777 to 3,212 s each on 16 vCPUs (AMD EPYC, Intel Xeon).", "r²SCAN relaxation of the stack in our DFT code, 10 runs (308 atoms): 251 to 1,322 s each on 16 vCPUs (AMD EPYC, Intel Xeon)."]}